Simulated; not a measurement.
{"formula": "Sn2SiS4", "space_group": "P2_1/m", "property": "orbital make-up of the electronic states", "method": {"name": "r²SCAN+rVV10, with Löwdin's projections of the states", "program": "our DFT code", "known_error": "In our tests on 61 crystals, our DFT code and VASP agreed within 0.05 eV on a centre and 1 point on a share nine times in ten, but another choice of orbitals often changes a share by 10 to 60% of itself, and typically moves a centre by 0.1 eV, or by 0.3 for an early metal's d and 0.7 for a metal's p."}, "notes": ["Our DFT code projects the states on free atoms' orbitals, made orthogonal by Löwdin's method, and our own script averages over energy, so counts and shares are approximate.", "A shell's centre is the mean energy of the middle 80% of its filled states, over all its element's atoms, and its marks are the means around their 10% and 90% points. Its count includes its share of the bonds, so a formally empty shell has one too.", "Energies are from the valence-band top, and states are counted down to −17 eV. A shell may have gaps between its marks, so its centre is a mean and needn't be a level. Weight in a distant band can pull a mark far out, and the centre too.", "The shares of the highest filled and the lowest empty state are means over any states that are degenerate with them. Those within 0.3 eV can differ, since a flatter band nearby can outweigh that state.", "The rest of the states lies in shells that aren't named, such as most elements' outer s, or in no orbital, as between the atoms.", "These states are calculated without spin–orbit coupling, which would split Sn 5p.", "The remaining notes are on the crystal's structure and ground state.", "The gap in r²SCAN+rVV10 is typically 20 to 30% too narrow, by our tests."], "values": {"filled_shells": {"Sn 5s": {"electrons_per_atom": 1.9, "centre_eV": -5.11, "lower_mark_eV": -8.0, "upper_mark_eV": -0.6}, "Sn 5p": {"electrons_per_atom": 1.6, "centre_eV": null, "lower_mark_eV": null, "upper_mark_eV": -0.9}, "Si 3p": {"electrons_per_atom": 2.2, "centre_eV": null, "lower_mark_eV": null, "upper_mark_eV": -3.0}, "S 3p": {"electrons_per_atom": 4.6, "centre_eV": -2.67, "lower_mark_eV": -6.0, "upper_mark_eV": -0.8}}, "shares_within_0.3_eV_of_the_valence_band_top_percent": {"S 3p": 62, "Sn 5s": 24, "Sn 5p": 11, "Si 3p": 1, "the rest": 3}, "shares_within_0.3_eV_of_the_conduction_band_bottom_percent": {"Sn 5p": 56, "S 3p": 15, "Si 3p": 5, "Sn 5s": 4, "the rest": 20}, "shares_of_the_highest_filled_state_percent": {"S 3p": 60, "Sn 5s": 28, "Sn 5p": 10, "the rest": 2}, "shares_of_the_lowest_empty_state_percent": {"Sn 5p": 56, "S 3p": 15, "Si 3p": 5, "Sn 5s": 4, "the rest": 20}}, "structure": {"cell": {"a": 6.469, "b": 6.467, "c": 8.482, "beta": 107.96}, "sites": [["Sn", "2e", 0.2197, 0.25, 0.4392], ["Sn", "2e", 0.2707, 0.25, 0.9376], ["Si", "2e", 0.6928, 0.25, 0.2803], ["S", "2e", 0.86, 0.25, 0.539], ["S", "2e", 0.9292, 0.25, 0.1537], ["S", "4f", 0.4761, 0.502, 0.2056]], "relaxed_in": "r²SCAN+rVV10", "starting_structure": "a calculated one from the Alexandria database"}, "ground_state": {"method": "r²SCAN+rVV10", "program": "our DFT code", "energy_above_hull_meV_per_atom": 30, "magnetic_order": "none"}, "notes_on_the_results": {"notes": ["Part of Sn 5p lies far down, among the s bands, which pull its lower mark down to −12.2 eV, and can pull its centre too, which comes out at −3.63 eV, so neither is given as a value.", "Part of Si 3p lies far down, among the s bands, which pull its lower mark down to −13.0 eV, and can pull its centre too, which comes out at −7.36 eV, so neither is given as a value.", "The remaining notes are on the crystal's structure and ground state.", "Another structure of this formula, one built by analogy with a form of Pb₂SiSe₄, in space group P2_1/c, lies 26 meV per atom below the crystal."]}, "run_times": {"this_property": ["Our DFT code, r²SCAN+rVV10 single point with density of states (14 atoms, 48 k-points, 567-point k-mesh for the density of states): 37 s on 16 vCPUs (AMD EPYC)."]}}